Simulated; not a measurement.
{"property": "binding energies and charge levels of a defect pair", "host": "rutile SnO₂", "formula": "SnO2", "space_group": "P4_2/mnm", "defect": "Al on a site of Sn next to F on a site of O", "symbol": "Al_Sn–F_O", "method": "The defects' values and the gaps are calculated by DFT, and not measured. The main ones are the hybrid HSE06's, with PBE0's and r²SCAN's beside them where those were obtained. The program is the DFT code, a plane-wave PAW code, at 420 eV, with one mean-value k-point in each supercell. In every functional the cell is held at r²SCAN's lattice, and the host's sites and the distances between them are r²SCAN's. At each charge r²SCAN relaxed many starts in the small cell (sites, bonds made or broken, spins and random moves), and the best of those in the main cell. HSE06 then relaxed the best few at the charges that might be stable, with further starts where a carrier might settle on one atom. PBE0, whose gap is wider, relaxed HSE06's lowest states again. Charged cells have Kumagai and Oba's correction (Phys. Rev. B 89, 195205), by our own code, with the static permittivity. Band edges are the perfect crystal's in the same functional, a hybrid's from a coarse mesh plus r²SCAN's change to a fine one, and they aren't shifted to the measured gap. As a check of the size, r²SCAN's lowest structures were relaxed again in the large cell. There is no spin–orbit coupling, dispersion term or vibrational energy. Each run's spin is collinear and fixed. Open shells with no net spin were tried only on dangling bonds in a covalent crystal, or where some moments had turned over by themselves. Holes on separate anions were mostly tried only with parallel spins, so their net spin is undecided.", "known_error": "Against 60 measured levels of pairs, most of them in Si and none a deep one in an oxide, this method's HSE06 missed by 0.09 eV on average and by at most 0.42, so close levels or spins may be in the wrong order, and 14 of the 60 came out metastable or at or beyond a band's edge. Against 18 measured binding energies HSE06 missed by 0.21 eV on average and by at most 0.74, nearly always binding too strongly. Other functionals' values weren't checked against measurements. Levels in wide-gap oxides and nitrides are probably less sure, since they move with the share of exact exchange. The large cell moved about 95% of r²SCAN's levels and bindings by 0.09 eV or less, though it tends to move a layered host's further. Searching 61 defects again, with three times the random moves, found a lower state in HSE06 for 5 of them, by 0.2 to 0.5 eV, and at 7 of 183 stable charges.", "definitions": "The two parts are nearest neighbours of their kinds of site, and an interstitial lies beside its partner or on an atom beside it. A binding energy is the separate parts' energy less the pair's, so it's positive where they attract. At a fixed charge the parts share it in the cheapest way that their counted states allow, which may leave a hole (h⁺) or an electron (e⁻) to the crystal. At a given Fermi level each has its own stable charge, and electrons come and go at that level. A neutral defect is the lowest of its neutral state and its charged ones with their carriers given to the crystal, at the band's edge or self-trapped. Each charge has the lowest sites, shape and spin that were found for it, so a level may join states on unlike sites. Levels are thermodynamic. Stable charges, structures and unlabelled values are HSE06's. A level at or just beyond an edge is of a localised state, and may lie inside the real gap, above all where HSE06's is too narrow. Another functional's values are for the same charges, from its own valence band, and may lie outside its own gap. They're left out where no such state was obtained in it, or its lowest isn't counted. A state isn't counted if a carrier has over 30% of its weight spread on the far half of the atoms, so shallow, hydrogen-like levels are missing, and such a donor or acceptor shows as charged across the gap. Nor is one in which the host breaks down at an extreme charge, by joining its anions with more holes than the parts bring or by further atoms leaving their sites, though most that have a milder charge's shape do count, as do most pairs with v_O at +2. Such states weren't searched in full. A state's energy is its cell's less the perfect cell's, with its electrons exchanged at the valence band's top and no reservoir for its atoms. Its nearest atoms are in Å from its middle. An atom's moment is the spin in its share of the cell, which can be a neighbour's dangling bond's. A small v is a vacancy.", "notes_with_values_in_HSE06_unless_they_name_another_method": [], "band_gap_eV": {"HSE06": 2.84, "PBE0": 3.55, "r2SCAN": 1.77}, "binding_energies": {"at_fixed_charge": [{"reaction": "Al_Sn(0) + F_O(+1) → Al_Sn–F_O(+1)", "binding_eV": {"HSE06": 0.42, "PBE0": 0.42}}, {"reaction": "Al_Sn(-1) + F_O(+1) → Al_Sn–F_O(0)", "binding_eV": {"HSE06": 0.8, "PBE0": 0.8, "r2SCAN": 0.79, "r2SCAN_in_the_large_cell": 0.81}}], "by_fermi_level_in_HSE06": [{"fermi_level": "the valence band's top", "reaction": "Al_Sn(+1) + F_O(+1) + e⁻ → Al_Sn–F_O(+1)", "binding_eV": {"HSE06": 0.14}}, {"fermi_level": "mid-gap", "reaction": "Al_Sn(-1) + F_O(+1) → Al_Sn–F_O(0)", "binding_eV": {"HSE06": 0.8}}, {"fermi_level": "the conduction band's bottom", "reaction": "Al_Sn(-1) + F_O(+1) → Al_Sn–F_O(0)", "binding_eV": {"HSE06": 0.8}}], "between_neutral_defects_in_HSE06": {"binding_eV": {"HSE06": 2.89}, "with_their_carriers_in_the_crystal": ["F_O(+1)"]}, "further_apart_in_r2SCAN": {"charge": 0, "about": "Some pairings beyond nearest neighbours, on the nearest pair's kinds of site, each relaxed once at its spin, with no search. A negative energy means that it's bound more strongly.", "pairings": [{"sites_apart_Å": 3.61, "energy_above_the_nearest_pair_eV": {"r2SCAN": 0.43}}, {"sites_apart_Å": 3.81, "energy_above_the_nearest_pair_eV": {"r2SCAN": 0.54}}, {"sites_apart_Å": 4.26, "energy_above_the_nearest_pair_eV": {"r2SCAN": 0.46}}, {"sites_apart_Å": 4.26, "energy_above_the_nearest_pair_eV": {"r2SCAN": 0.48}}, {"sites_apart_Å": 4.67, "energy_above_the_nearest_pair_eV": {"r2SCAN": 0.46}}, {"sites_apart_Å": 4.83, "energy_above_the_nearest_pair_eV": {"r2SCAN": 0.47}}, {"sites_apart_Å": 4.83, "energy_above_the_nearest_pair_eV": {"r2SCAN": 0.48}}]}}, "stable_charges_in_HSE06": [1, 0], "charge_transition_levels": [{"transition": "(+1/0)", "above_valence_band_eV": {"HSE06": 0.37, "PBE0": 0.76}, "below_conduction_band_in_HSE06_eV": 2.47}], "parts_alone": {"Al_Sn": {"stable_charges_in_HSE06": [1, 0, -1], "charge_transition_levels": [{"transition": "(+1/0)", "above_valence_band_eV": {"HSE06": 0.28, "PBE0": 0.67, "r2SCAN": -0.17, "r2SCAN_in_the_large_cell": -0.14}, "below_conduction_band_in_HSE06_eV": 2.57}, {"transition": "(0/-1)", "above_valence_band_eV": {"HSE06": 0.75, "PBE0": 1.14, "r2SCAN": 0.2, "r2SCAN_in_the_large_cell": 0.2}, "below_conduction_band_in_HSE06_eV": 2.09}]}, "F_O": {"stable_charges_in_HSE06": [1], "charge_transition_levels": []}}, "states": [{"method": "HSE06", "charge": 2, "stable_for_fermi_levels_eV": null, "net_spin_μB": 2, "structure": "One Al lies 0.31 Å from a 6-fold site of Sn, with 5 O at 1.81 to 2.10 Å and 1 F at 2.13 Å. One F lies on a 3-fold site of O, with 1 Al at 2.13 Å, 2 Sn at 2.21 to 2.23 Å and 3 O at 2.51 to 2.77 Å. Those two atoms are 2.13 Å apart. Its largest moments, in μB, are 0.93 on O and 0.91 on O.", "energy_eV": {"HSE06": 5245.644}, "of_which_Kumagai_Oba_correction_eV": 0.297}, {"method": "HSE06", "charge": 1, "stable_for_fermi_levels_eV": [0.0, 0.37], "net_spin_μB": 1, "structure": "One Al lies on a 6-fold site of Sn, with 5 O at 1.85 to 2.04 Å and 1 F at 2.21 Å. One F lies on a 3-fold site of O, with 2 Sn at 2.18 to 2.19 Å, 1 Al at 2.21 Å and 3 O at 2.55 to 2.79 Å. Those two atoms are 2.21 Å apart. Its largest moments, in μB, are 0.87 on O.", "energy_eV": {"HSE06": 5245.576}, "of_which_Kumagai_Oba_correction_eV": -0.003, "nearest_atoms": ["Al 0.54 -0.55 0.79", "F -0.54 0.55 -0.79", "O 1.30 -1.29 2.31", "O 1.26 -1.26 -0.76", "O -0.99 -1.72 0.78", "O 1.70 1.00 0.78", "O -0.50 0.51 2.18", "Sn 0.45 -0.45 -2.46", "Sn -2.09 2.10 -0.84", "O -2.91 1.10 0.75"], "next_state_found": {"method": "HSE06", "higher_by_eV": {"HSE06": 0.11}, "net_spin_μB": 1, "structure": "One Al lies on a 6-fold site of Sn, with 5 O at 1.82 to 2.09 Å and 1 F at 2.23 Å. One F lies on a 3-fold site of O, with 2 Sn at 2.19 to 2.21 Å, 1 Al at 2.23 Å and 5 O at 2.64 to 2.83 Å. Those two atoms are 2.23 Å apart. Its largest moments, in μB, are 0.91 on O."}}, {"method": "HSE06", "charge": 0, "stable_for_fermi_levels_eV": [0.37, 2.84], "net_spin_μB": 0, "structure": "One Al lies on a 6-fold site of Sn, with 5 O at 1.83 to 1.94 Å and 1 F at 2.28 Å. One F lies on a 3-fold site of O, with 2 Sn at 2.17 Å, 1 Al at 2.28 Å and 1 O at 2.60 Å. Those two atoms are 2.28 Å apart.", "energy_eV": {"HSE06": 5245.945}, "of_which_Kumagai_Oba_correction_eV": 0, "nearest_atoms": ["Al -0.81 -0.80 0.00", "F 0.81 0.80 0.00", "O -2.11 -2.09 0.00", "O 0.23 -1.52 -1.47", "O -1.53 0.24 1.47", "O 0.23 -1.52 1.47", "O -1.53 0.24 -1.47", "Sn 1.80 1.79 -1.65", "Sn 1.80 1.79 1.65", "O 2.64 2.64 0.00"], "next_state_found": {"method": "HSE06", "higher_by_eV": {"HSE06": 0.04}, "net_spin_μB": 0, "structure": "One Al lies on a 6-fold site of Sn, with 5 O at 1.86 to 1.96 Å and 1 F at 2.16 Å. One F lies on a 3-fold site of O, with 1 Al at 2.16 Å, 2 Sn at 2.18 to 2.21 Å and 3 O at 2.53 to 2.80 Å. Those two atoms are 2.16 Å apart."}}], "search": {"charges_tried": [-2, -1, 0, 1, 2], "r2SCAN_relaxations_in_the_small_cell": 208, "r2SCAN_relaxations_in_the_main_cell": 13, "HSE06_relaxations": 12}, "host_crystal": {"lattice": "relaxed in r²SCAN", "primitive_cell_Å": ["0.0000 0.0000 3.2003", "4.7600 0.0000 0.0000", "0.0000 4.7600 0.0000"], "atoms_Å": ["Sn 0.0000 0.0000 0.0000", "Sn 2.3800 2.3800 1.6002", "O 1.4560 1.4560 0.0000", "O 3.3040 3.3040 0.0000", "O 0.9240 3.8361 1.6002", "O 3.8361 0.9240 1.6002"], "static_permittivity_in_r2SCAN_xx_yy_zz": [11.9, 11.9, 9.6], "supercells": {"small": {"atoms": 72, "nearest_image_Å": 9.6}, "main": {"atoms": 120, "nearest_image_Å": 12.4, "matrix": [[-2, 2, -1], [2, -1, -2], [-2, -2, 1]], "k_point": [0.188, -0.23, 0.25]}, "large": {"atoms": 288, "nearest_image_Å": 16.5}}}, "run_times": ["search of many r²SCAN relaxations, four at a time, in the small cell, 8 runs (72 atoms): 299 to 1,023 s each on 16 vCPUs (AMD EPYC).", "r²SCAN relaxation, in the main cell, 21 runs: 39 to 158 s each on 8 vCPUs (AMD EPYC, Intel Xeon).", "HSE06 band edges, in the primitive cell (6 atoms): 9 s on 32 vCPUs (AMD EPYC).", "r²SCAN band edges, in the primitive cell, 2 runs (6 atoms): 8 s each on 32 vCPUs (AMD EPYC).", "HSE06 relaxation, in the main cell, 13 runs: 6 to 17 s each on one H100.", "r²SCAN relaxation, in the large cell, 4 runs: 4 to 9 s each on one H100.", "PBE0 relaxation, in the main cell, 4 runs: 6 to 8 s each on one H100.", "PBE0 band edges, in the primitive cell (6 atoms): 8 s on 32 vCPUs (AMD EPYC)."]}